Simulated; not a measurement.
{"property": "XPS core-level shifts at a defect", "host": "rutile SnO₂", "formula": "SnO2", "space_group": "P4_2/mnm", "defect": "Ti on a site of Sn", "symbol": "Ti_Sn(0)", "charge": 0, "series": ["Core-level shifts of the host's atoms around a guest on a site of Sn in rutile SnO₂"], "method": "Every value is calculated by DFT, and not measured, in the plane-wave PAW program VASP 6.6.1. The cell has 120 sites, on a lattice from r²SCAN in our DFT code, with one mean-value k-point, a cutoff of 410 eV and the PAW files O, Sn_d and Ti_sv. The start is the lowest state of this charge in an earlier search of many sites, shapes and spins, in r²SCAN and HSE06. Its relaxation is in the meta-GGA r²SCAN, as a closed shell. That state's bonds, charges and core levels are used to choose at most three atoms, within 5.5 Å of the defect. On that structure, r²SCAN, the screened hybrid HSE06 and the GGA PBEsol give each one's binding energy as the difference of two total energies (ΔSCF), without and with a whole core hole. Its electron leaves the cell, the valence electrons relax, and the atoms and the other core electrons are held. The hole has no spin, and there is no spin–orbit coupling. Such an energy holds a constant of the PAW file, so only its shift is given, from a reference in the same supercell. Our own code aligns each cell with the perfect one by its far atoms' core levels, and takes out the potential of a charged defect's images, as Kumagai and Oba's point charges (Phys. Rev. B 89, 195205) in the crystal's calculated static permittivity. Bader charges are from critic2, with the smooth valence density summed in the whole density's basins, so they can differ from all-electron ones. The warm-ups start from neutral atoms' density, which in a charged cell draws a harmless warning from VASP's mixer (BRMIX).", "definitions": "A positive shift is to a higher binding energy. It's that between two peaks of one sample, with one Fermi level, in the limit of few defects. A defect that moves the Fermi level also moves all the peaks together, which isn't counted. A charged defect's own potential is counted, with no screening by free carriers or by a nearby defect of the other sign. The initial-state part is from the Kohn–Sham core level in the ground state, and the screening part is the rest, which is negative where the electrons screen the hole better than at the reference. The final state is the one that an SCF with a closed shell reached, and there are no satellites, widths or intensities. Few atoms lie beside a dilute defect, so a shift doesn't show that its peak could be seen. A small v is a vacancy.", "lab_check": "This method missed its lab check, whose mark was a mean miss of 25%. On 36 shifts of a host's atom with one or two known bonds changed, r²SCAN's mean miss was 0.63 eV, or 56% of the measured shifts' mean size (59% in HSE06 and 52% in PBEsol). Of the 34 that were measured at 0.3 eV or more, it gave 33 the right sign and 1 almost no shift, but it gave the smaller shift of Si–H in silicon the wrong sign. All are lines of O, C, Si, Ge or As, so no metal's line was checked, and none was measured at a lone defect in a bulk crystal. They are of the same bond at a surface, at an interface or in a film, where its strain, screening and charge differ. Our shift was too large in 13 of the 14 where our defect was charged (mostly O–H), and too small in 15 of the 22 where it was neutral. On 6 shifts between two forms of a guest, mostly in heavily doped or implanted samples, r²SCAN's mean miss was 2.55 eV (89%), with every sign right. Most of that miss is from two shifts in SiO₂ between forms of opposite charge, which it made about 2.5 times too large.", "known_error": "In our tests in r²SCAN, a cell about twice as large moved 35 shifts at 16 charged defects by a mean 0.02 eV (1.5% of their mean size) and at most 0.08, and 12 shifts at 6 neutral ones by a mean 0.04 eV (6%) and at most 0.15, at a deep defect in silicon. A cutoff of 600 eV with harder PAW files for the light elements moved 20 shifts by a mean 0.01 eV (0.7%). Like atoms' core levels in the perfect cells differ by up to 0.04 eV, and mostly by under 0.01, so a shift of under 0.1 eV means little. Searching 47 defects again, with three times the random moves, found a state that was over 0.1 eV lower at 5 of their 154 stable charges (3%), all in oxides.", "notes": ["Ti's own line isn't given, as this defect is the reference for Ti's other forms in this crystal."], "lines": [{"line": "O 1s", "atom": "O7", "which": "the O whose bonds the defect changes most, or one of several such, which is on or near a site of its own, 2.0 Å from the nearest part of the defect", "neighbours_in_r²SCAN": "1 Ti at 2.00 Å and 2 Sn at 2.08 Å", "Bader_charge_in_r²SCAN_e": -1.25, "against": "the line of O in the perfect crystal", "shift_eV": {"r²SCAN": -0.31, "HSE06": -0.28, "PBEsol": -0.3}, "agreement_between_methods": "The three methods agree on the sign. They span 0.03 eV, or 10% of their mean size.", "parts_in_r²SCAN_eV": {"initial_state": -0.11, "screening": -0.2}, "alignment_and_images_included_in_r²SCAN_eV": -0.08, "reference_sites_in_r²SCAN": [{"neighbours": "3 Sn at 2.06 to 2.07 Å", "Bader_charge_e": -1.29}]}, {"line": "Sn 3d", "atom": "Sn8", "which": "of the Sn at and around the defect, the one with the largest initial-state shift, which is on or near a site of its own, 3.2 Å from the nearest part of the defect", "neighbours_in_r²SCAN": "6 O at 2.05 to 2.09 Å", "Bader_charge_in_r²SCAN_e": 2.57, "against": "the line of Sn in the perfect crystal", "shift_eV": {"r²SCAN": 0.03, "HSE06": 0.04, "PBEsol": 0.03}, "agreement_between_methods": "The three methods agree that it's within 0.1 eV of zero. They span 0.01 eV.", "parts_in_r²SCAN_eV": {"initial_state": 0.07, "screening": -0.04}, "alignment_and_images_included_in_r²SCAN_eV": -0.08, "reference_sites_in_r²SCAN": [{"neighbours": "6 O at 2.06 to 2.07 Å", "Bader_charge_e": 2.58}]}], "structure_in_r²SCAN": {"shape": "One Ti lies on a 6-fold site of Sn, with 6 O at 1.98 to 2.00 Å.", "largest_force_eV_per_Å": 0.03, "triplet_above_the_closed_shell_at_this_structure_and_k_point_eV": 2.66, "nearest_and_most_shifted_atoms": {"columns": "atom, x, y and z (Å from the defect's middle), Bader charge (e), and initial-state shift (eV; O 1s and Sn 3d) from its own site in the perfect crystal, or for one of the defect's own atoms from its reference", "rows": ["Ti1 0.000 0.000 0.000 +2.37 –", "O2 -0.900 0.903 -1.517 -1.25 -0.05", "O3 0.902 -0.903 -1.517 -1.25 -0.05", "O4 -0.900 0.903 1.519 -1.25 -0.05", "O5 0.902 -0.903 1.519 -1.25 -0.06", "O6 -1.413 -1.413 0.001 -1.25 -0.11", "O7 1.415 1.413 0.001 -1.25 -0.11", "Sn8 0.002 0.000 -3.168 +2.57 +0.07", "Sn9 0.001 0.000 3.170 +2.57 +0.07", "O10 -3.319 1.469 0.001 -1.28 -0.04", "O11 -1.464 3.324 0.001 -1.28 -0.03", "O12 3.322 -1.469 0.001 -1.28 -0.04", "O13 1.466 -3.324 0.001 -1.28 -0.03", "Sn14 -2.364 -2.360 -1.587 +2.57 +0.00", "Sn15 2.366 2.360 -1.587 +2.57 +0.00", "Sn16 -2.363 -2.360 1.590 +2.57 +0.00", "O17 -1.448 -1.446 -3.191 -1.28 +0.06", "O18 1.450 1.447 -3.191 -1.28 +0.07", "O19 -1.448 -1.446 3.194 -1.28 +0.07", "O20 1.450 1.446 3.194 -1.28 +0.07"]}, "primitive_cell_Å": ["0.0000 0.0000 3.2007", "4.7596 0.0000 0.0000", "0.0000 4.7596 0.0000"], "supercell_matrix": [[-2, 2, -1], [2, -1, -2], [-2, -2, 1]], "nearest_image_Å": 12.4}, "run_times": ["r²SCAN relaxation in VASP, with core levels and a triplet's single point (120 atoms): 459 s on 16 vCPUs (Intel Xeon).", "r²SCAN relaxation of the perfect cell in VASP, with core levels (120 atoms): 275 s on 16 vCPUs (AMD EPYC).", "r²SCAN single point in VASP, and its Bader charges in critic2, 2 runs (120 atoms): 146 to 169 s each on 16 vCPUs (AMD EPYC).", "r²SCAN single points without a core hole and with each, in VASP, from a semilocal warm-up, 3 runs (120 atoms): 376 to 637 s each on 16 vCPUs (AMD EPYC).", "HSE06 single point without a core hole, in VASP, from a semilocal warm-up, 2 runs (120 atoms): 693 to 958 s each on 16 vCPUs (AMD EPYC).", "HSE06 single point with a core hole, in VASP, from a semilocal warm-up, 4 runs (120 atoms): 847 to 1,626 s each on 16 vCPUs (AMD EPYC).", "PBEsol single points without a core hole and with each, in VASP, from a semilocal warm-up, 3 runs (120 atoms): 220 to 293 s each on 16 vCPUs (AMD EPYC).", "PBEsol single point without a core hole, in VASP, from a semilocal warm-up (120 atoms): 95 s on 16 vCPUs (Intel Xeon)."]}